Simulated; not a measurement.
{"formula": "Y3Co11B4", "space_group": "P6/mmm", "property": "magnetic moments under pressure", "method": {"name": "r²SCAN, from cells of slightly less and more volume with the shape and atoms relaxed, at 0 K", "program": "dft", "known_error": "In our tests of r²SCAN on three strongly magnetic metals, the net moment's fall with pressure was within 12% of the measured one in two of them, but three times too small in YFe₂, and in 29 crystals whose d ln m/d ln V was 1 or more, another meta-GGA found no magnetic order in half, and typically differed by a factor of two in the rest."}, "notes": ["The remaining notes are on the crystal's structure and ground state.", "r²SCAN puts the magnetic metals Cr, Fe and Co too low in energy beside many of their compounds, so one that has been made can seem unstable, most of all where that element is among its competing phases.", "r²SCAN can give a metal moments that are too large, or that the real one lacks, and can choose the wrong order."], "caution": "Some of these results are doubtful; see the notes after them.", "structure": {"cell": {"a": 5.035, "c": 9.671}, "sites": [["Y", "1a", 0, 0, 0], ["Y", "2e", 0, 0, 0.3443], ["Co", "2c", "1/3", "2/3", 0], ["Co", "3g", 0.5, 0, 0.5], ["Co", "6i", 0.5, 0, 0.1996], ["B", "4h", "1/3", "2/3", 0.352]], "relaxed_in": "r²SCAN", "starting_structure": "a calculated one from the Open Quantum Materials Database"}, "values": {"log_moment_slope_with_log_volume": 1.21, "hydrostatic_bulk_modulus_GPa": 179}, "ground_state": {"method": "r²SCAN", "program": "dft", "energy_above_hull_meV_per_atom": 46, "magnetic_order": "ferromagnetic", "kind_of_order_is_decided_in_this_method": false}, "notes_on_the_results": {"notes": ["With 2% less and more volume (steps of 0.02 in ln V), and the shape and atoms relaxed, in the same magnetic order, the pressure changes by +3.73 and −3.45 GPa, which is a bulk modulus of 179 GPa. Each 1% of volume changes a by 0.35% and c by 0.31%.", "The integral of the spin density's size, which is 0.84 μB per atom, changes by −2.60% when squeezed and by +2.25% when stretched, so d ln m/d ln V is 1.21. The net moment changes by −0.240 and +0.184 μB per formula unit.", "Its elastic constants didn't settle whether the structure is mechanically stable, and these results are for it with its symmetry kept.", "The remaining notes are on the crystal's structure and ground state.", "The magnetic order is undecided, since the lowest states are too close to rank with confidence."]}, "run_times": {"this_property": ["r²SCAN relaxation in a fixed cell, 5 runs (18 atoms, 500 k-points, spin-polarised): from 80 s (3 steps) to 2.2 min (4 steps) on 16 vCPUs (AMD EPYC), summing to 8.7 min."]}}